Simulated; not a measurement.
{"series": "Wet etching by HF, with 2 further water molecules: Si(OSiH₃)–OSiH₃, with OH or F on the centre", "what_changes": "the number of F groups on the centre", "about": "These values are gathered from the members' own records, and the series may have further members that aren't given here. A pair of members is compared in the methods that have both. The methods disagree on it if two put it in opposite orders, each by more than any stated margin, and it's otherwise too close to tell if one is within that margin. Signs are counted likewise. A percentage is null where the mean size is within the margin. Agreement between methods doesn't show that they're right.", "quantities": [{"quantity": "the free-energy barrier at 25 °C, in kJ/mol, as the largest rise from the separate reactants, their complex or an intermediate", "methods_and_checks": ["Each cluster is a free molecule, whose name gives the bond that breaks after a dash, or as atoms 1 and 2 of its SMILES, and one step's rate isn't a film's etch rate. The functionals' values are def2-TZVPD single points by PySCF 2.15.1, in SMD water unless another continuum is named, on B3LYP-D4's structures, which a learned potential proposed, and with B3LYP-D4's vibrations. Any CCSD(T) is Psi4 1.11's DLPNO, with MP2's correction to the basis limit and ωB97M-V's solvation. The separate reactants are the cluster alone, and the etchant with its waters, each at 1 mol/L but for water, which is pure. Every method's barrier is along the path whose top is the lowest found by ωB97M-V, though it may start from a minimum beside that path, and every method's highest free energy is on that same path, which needn't be the lowest by the other methods. These calculations missed their check against measurements. ωB97M-V's barriers are 13 kJ/mol (17%) off on average for molecules in water, and order 49 of 53 clearly different pairs rightly, but its differences are about as far off as the measured ones are large. Against films' etch rates it's 27 kJ/mol (30%) off for Si, Ge and their compounds, and 44 (54%) too low for metals' oxides. It orders only 24 of 35 clear pairs of films rightly, and wrongly makes nitride faster than silica in dilute HF, and Ge slower than Si in H₂O₂."], "members": [{"member": "Si(OSiH₃)(OH)₂–OSiH₃", "note": "Associative.", "ωB97M-V": 65.0, "PBE0-D3(BJ)": 67.5, "r²SCAN-D4": 55.2, "LC-ωPBE-D3(BJ)": 70.3, "CCSD(T)": 78.0, "ωB97M-V in C-PCM": 76.9}, {"member": "Si(OSiH₃)F₂–OSiH₃", "note": "Associative.", "ωB97M-V": 40.4, "PBE0-D3(BJ)": 46.3, "r²SCAN-D4": 36.5, "LC-ωPBE-D3(BJ)": 46.5, "CCSD(T)": 54.8, "ωB97M-V in C-PCM": 53.8}], "agreement": {"margin": 4.0, "all methods": {"on_each_member's_sign": {"agree": 2, "disagree": 0}, "on_each_pair's_order": {"agree": 1, "disagree": 0}}, "PBE0-D3(BJ) against ωB97M-V": {"on_each_member's_sign": {"agree": 2, "disagree": 0}, "on_each_pair's_order": {"agree": 1, "disagree": 0}, "mean_difference": 4.2, "mean_absolute_difference_as_percent_of_the_mean_size": 8.0, "mean_absolute_difference_in_changes_between_members_as_percent_of_their_mean_size": 13.8}, "r²SCAN-D4 against ωB97M-V": {"on_each_member's_sign": {"agree": 2, "disagree": 0}, "on_each_pair's_order": {"agree": 1, "disagree": 0}, "mean_difference": -6.85, "mean_absolute_difference_as_percent_of_the_mean_size": 13.0, "mean_absolute_difference_in_changes_between_members_as_percent_of_their_mean_size": 24.0}, "LC-ωPBE-D3(BJ) against ωB97M-V": {"on_each_member's_sign": {"agree": 2, "disagree": 0}, "on_each_pair's_order": {"agree": 1, "disagree": 0}, "mean_difference": 5.7, "mean_absolute_difference_as_percent_of_the_mean_size": 10.8, "mean_absolute_difference_in_changes_between_members_as_percent_of_their_mean_size": 3.3}, "CCSD(T) against ωB97M-V": {"on_each_member's_sign": {"agree": 2, "disagree": 0}, "on_each_pair's_order": {"agree": 1, "disagree": 0}, "mean_difference": 13.7, "mean_absolute_difference_as_percent_of_the_mean_size": 26.0, "mean_absolute_difference_in_changes_between_members_as_percent_of_their_mean_size": 5.7}, "ωB97M-V in C-PCM against ωB97M-V": {"on_each_member's_sign": {"agree": 2, "disagree": 0}, "on_each_pair's_order": {"agree": 1, "disagree": 0}, "mean_difference": 12.7, "mean_absolute_difference_as_percent_of_the_mean_size": 24.0, "mean_absolute_difference_in_changes_between_members_as_percent_of_their_mean_size": 6.1}}}, {"quantity": "the path's highest free energy above the separate reactants at 25 °C, in kJ/mol", "methods_and_checks": ["Each cluster is a free molecule, whose name gives the bond that breaks after a dash, or as atoms 1 and 2 of its SMILES, and one step's rate isn't a film's etch rate. The functionals' values are def2-TZVPD single points by PySCF 2.15.1, in SMD water unless another continuum is named, on B3LYP-D4's structures, which a learned potential proposed, and with B3LYP-D4's vibrations. Any CCSD(T) is Psi4 1.11's DLPNO, with MP2's correction to the basis limit and ωB97M-V's solvation. The separate reactants are the cluster alone, and the etchant with its waters, each at 1 mol/L but for water, which is pure. Every method's barrier is along the path whose top is the lowest found by ωB97M-V, though it may start from a minimum beside that path, and every method's highest free energy is on that same path, which needn't be the lowest by the other methods. These calculations missed their check against measurements. ωB97M-V's barriers are 13 kJ/mol (17%) off on average for molecules in water, and order 49 of 53 clearly different pairs rightly, but its differences are about as far off as the measured ones are large. Against films' etch rates it's 27 kJ/mol (30%) off for Si, Ge and their compounds, and 44 (54%) too low for metals' oxides. It orders only 24 of 35 clear pairs of films rightly, and wrongly makes nitride faster than silica in dilute HF, and Ge slower than Si in H₂O₂."], "members": [{"member": "Si(OSiH₃)(OH)₂–OSiH₃", "ωB97M-V": 65.0, "PBE0-D3(BJ)": 67.5, "r²SCAN-D4": 55.2, "LC-ωPBE-D3(BJ)": 70.3, "CCSD(T)": 78.0, "ωB97M-V in C-PCM": 76.9}, {"member": "Si(OSiH₃)F₂–OSiH₃", "ωB97M-V": 40.4, "PBE0-D3(BJ)": 46.3, "r²SCAN-D4": 36.5, "LC-ωPBE-D3(BJ)": 46.5, "CCSD(T)": 54.8, "ωB97M-V in C-PCM": 53.8}], "agreement": {"margin": 4.0, "all methods": {"on_each_member's_sign": {"agree": 2, "disagree": 0}, "on_each_pair's_order": {"agree": 1, "disagree": 0}}, "PBE0-D3(BJ) against ωB97M-V": {"on_each_member's_sign": {"agree": 2, "disagree": 0}, "on_each_pair's_order": {"agree": 1, "disagree": 0}, "mean_difference": 4.2, "mean_absolute_difference_as_percent_of_the_mean_size": 8.0, "mean_absolute_difference_in_changes_between_members_as_percent_of_their_mean_size": 13.8}, "r²SCAN-D4 against ωB97M-V": {"on_each_member's_sign": {"agree": 2, "disagree": 0}, "on_each_pair's_order": {"agree": 1, "disagree": 0}, "mean_difference": -6.85, "mean_absolute_difference_as_percent_of_the_mean_size": 13.0, "mean_absolute_difference_in_changes_between_members_as_percent_of_their_mean_size": 24.0}, "LC-ωPBE-D3(BJ) against ωB97M-V": {"on_each_member's_sign": {"agree": 2, "disagree": 0}, "on_each_pair's_order": {"agree": 1, "disagree": 0}, "mean_difference": 5.7, "mean_absolute_difference_as_percent_of_the_mean_size": 10.8, "mean_absolute_difference_in_changes_between_members_as_percent_of_their_mean_size": 3.3}, "CCSD(T) against ωB97M-V": {"on_each_member's_sign": {"agree": 2, "disagree": 0}, "on_each_pair's_order": {"agree": 1, "disagree": 0}, "mean_difference": 13.7, "mean_absolute_difference_as_percent_of_the_mean_size": 26.0, "mean_absolute_difference_in_changes_between_members_as_percent_of_their_mean_size": 5.7}, "ωB97M-V in C-PCM against ωB97M-V": {"on_each_member's_sign": {"agree": 2, "disagree": 0}, "on_each_pair's_order": {"agree": 1, "disagree": 0}, "mean_difference": 12.7, "mean_absolute_difference_as_percent_of_the_mean_size": 24.0, "mean_absolute_difference_in_changes_between_members_as_percent_of_their_mean_size": 6.1}}}, {"quantity": "the free energy of the whole reaction with the neutral reagent, between separate molecules with no explicit water at 25 °C, in kJ/mol", "methods_and_checks": ["Each cluster is a free molecule, whose name gives the bond that breaks after a dash, or as atoms 1 and 2 of its SMILES, and one step's rate isn't a film's etch rate. The functionals' values are def2-TZVPD single points by PySCF 2.15.1, in SMD water unless another continuum is named, on B3LYP-D4's structures, which a learned potential proposed, and with B3LYP-D4's vibrations. Any CCSD(T) is Psi4 1.11's DLPNO, with MP2's correction to the basis limit and ωB97M-V's solvation. The separate reactants are the cluster alone, and the etchant with its waters, each at 1 mol/L but for water, which is pure.", "Against eight measured equilibria, ωB97M-V's net reactions are 28 kJ/mol (109%) too favourable for the four in which HF replaces a borate's OH, and 6 (47%) off on average for the rest.", "Against the NBS tables (Wagman et al., J. Phys. Chem. Ref. Data 11, Suppl. 2, 1982), ωB97M-V in SMD hydrates a lone HF 14 kJ/mol (43%) too weakly, and a water 4 kJ/mol (16%) too strongly, which by itself makes the side with HF too high."], "members": [{"member": "Si(OSiH₃)(OH)₂–OSiH₃", "ωB97M-V": -26.8, "PBE0-D3(BJ)": -24.6, "r²SCAN-D4": -29.7, "LC-ωPBE-D3(BJ)": -23.0, "CCSD(T)": -25.6, "ωB97M-V in C-PCM": -24.1}, {"member": "Si(OSiH₃)F₂–OSiH₃", "ωB97M-V": -13.7, "PBE0-D3(BJ)": -11.6, "r²SCAN-D4": -17.3, "LC-ωPBE-D3(BJ)": -9.1, "CCSD(T)": -13.4, "ωB97M-V in C-PCM": -10.6}], "agreement": {"margin": 4.0, "all methods": {"on_each_member's_sign": {"agree": 2, "disagree": 0}, "on_each_pair's_order": {"agree": 1, "disagree": 0}}, "PBE0-D3(BJ) against ωB97M-V": {"on_each_member's_sign": {"agree": 2, "disagree": 0}, "on_each_pair's_order": {"agree": 1, "disagree": 0}, "mean_difference": 2.15, "mean_absolute_difference_as_percent_of_the_mean_size": 10.6, "mean_absolute_difference_in_changes_between_members_as_percent_of_their_mean_size": 0.8}, "r²SCAN-D4 against ωB97M-V": {"on_each_member's_sign": {"agree": 2, "disagree": 0}, "on_each_pair's_order": {"agree": 1, "disagree": 0}, "mean_difference": -3.25, "mean_absolute_difference_as_percent_of_the_mean_size": 16.0, "mean_absolute_difference_in_changes_between_members_as_percent_of_their_mean_size": 5.3}, "LC-ωPBE-D3(BJ) against ωB97M-V": {"on_each_member's_sign": {"agree": 2, "disagree": 0}, "on_each_pair's_order": {"agree": 1, "disagree": 0}, "mean_difference": 4.2, "mean_absolute_difference_as_percent_of_the_mean_size": 20.7, "mean_absolute_difference_in_changes_between_members_as_percent_of_their_mean_size": 6.1}, "CCSD(T) against ωB97M-V": {"on_each_member's_sign": {"agree": 2, "disagree": 0}, "on_each_pair's_order": {"agree": 1, "disagree": 0}, "mean_difference": 0.75, "mean_absolute_difference_as_percent_of_the_mean_size": 3.7, "mean_absolute_difference_in_changes_between_members_as_percent_of_their_mean_size": 6.9}, "ωB97M-V in C-PCM against ωB97M-V": {"on_each_member's_sign": {"agree": 2, "disagree": 0}, "on_each_pair's_order": {"agree": 1, "disagree": 0}, "mean_difference": 2.9, "mean_absolute_difference_as_percent_of_the_mean_size": 14.3, "mean_absolute_difference_in_changes_between_members_as_percent_of_their_mean_size": 3.1}}}]}